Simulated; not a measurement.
{"formula": "Sr2ZnRhO6", "space_group": "P2_1/c", "property": "infrared spectrum", "method": {"name": "r²SCAN, from the harmonic vibrations at Γ and the Born charges, with those charges from Berry phases, and with the electronic permittivity in HSE06", "program": "dft", "known_error": "In our tests of r²SCAN on 200 measured infrared and Raman lines of 41 crystals, half of the frequencies were within 1.6% and nine in ten within 7%, soft ones worst, but no intensity was compared with a measurement; none of those tests was on a magnet."}, "notes": ["In our tests HSE06's electronic permittivity was 5% below the measured one in MnO, and 7 to 25% below PBEsol+U's in four oxides.", "By symmetry, the optical modes are 12Ag + 12Bg, seen in Raman spectra alone; and 17Au + 16Bu, seen in infrared spectra alone.", "Only a few kinds of bond are examined in naming a mode's motion, so it may also stretch others.", "The magnetic order has less symmetry than the atoms, and the modes are averaged over its domains, so any splitting that it causes is left out.", "The lines are at their harmonic, transverse frequencies. Stability away from Γ wasn't calculated. Intensities are areas, averaged over directions and for a mole of the formula as it's written. A relative one has the largest as 100, and is null where symmetry forbids the line. Brackets give the direction of the field that is absorbed. Only the main shares of the kinetic energy are given.", "The remaining notes are on the crystal's structure and ground state.", "r²SCAN can choose the wrong magnetic order, or give one to a crystal that really has none."], "caution": "Some of these results are doubtful; see the notes after them.", "values": {"infrared_active_lines": 33, "strongest_line_cm-1": 573, "its_intensity_km_per_mol": 2037, "total_intensity_km_per_mol": 13364, "highest_polar_longitudinal_frequency_cm-1": 707, "lines": [{"frequency_cm-1": 79, "symmetry": "Ag", "relative_intensity": null, "raman_active": true, "kinetic_energy": "Sr 74%, O 26%"}, {"frequency_cm-1": 86, "symmetry": "Au (∥ b)", "relative_intensity": 0, "raman_active": false, "kinetic_energy": "Sr 75%"}, {"frequency_cm-1": 93, "symmetry": "Bg", "relative_intensity": null, "raman_active": true, "kinetic_energy": "O 59%, Sr 41%"}, {"frequency_cm-1": 100, "symmetry": "Bu (⊥ b)", "relative_intensity": 0, "raman_active": false, "kinetic_energy": "Sr 77%, Rh 17%"}, {"frequency_cm-1": 108, "symmetry": "Au (∥ b)", "relative_intensity": 4, "raman_active": false, "kinetic_energy": "Sr 73%, Rh 19%"}, {"frequency_cm-1": 109, "symmetry": "Bg", "relative_intensity": null, "raman_active": true, "kinetic_energy": "O 72%, Sr 28%"}, {"frequency_cm-1": 116, "symmetry": "Bg", "relative_intensity": null, "raman_active": true, "kinetic_energy": "Sr 59%, O 41%"}, {"frequency_cm-1": 118, "symmetry": "Ag", "relative_intensity": null, "raman_active": true, "kinetic_energy": "O 60%, Sr 40%"}, {"frequency_cm-1": 121, "symmetry": "Bu (⊥ b)", "relative_intensity": 1, "raman_active": false, "kinetic_energy": "Zn 51%, Rh 26%, O 16%"}, {"frequency_cm-1": 128, "symmetry": "Au (∥ b)", "relative_intensity": 1, "raman_active": false, "kinetic_energy": "Zn 51%, Sr 22%, Rh 17%"}, {"frequency_cm-1": 138, "symmetry": "Au (∥ b)", "relative_intensity": 0, "raman_active": false, "kinetic_energy": "Zn 58%, Rh 29%"}, {"frequency_cm-1": 142, "symmetry": "Ag", "relative_intensity": null, "raman_active": true, "kinetic_energy": "Sr 98%"}, {"frequency_cm-1": 146, "symmetry": "Bg", "relative_intensity": null, "raman_active": true, "kinetic_energy": "Sr 86%"}, {"frequency_cm-1": 146, "symmetry": "Au (∥ b)", "relative_intensity": 7, "raman_active": false, "kinetic_energy": "Sr 55%, Zn 17%"}, {"frequency_cm-1": 147, "symmetry": "Bu (⊥ b)", "relative_intensity": 5, "raman_active": false, "kinetic_energy": "Sr 57%, Zn 16%"}, {"frequency_cm-1": 153, "symmetry": "Bu (⊥ b)", "relative_intensity": 0, "raman_active": false, "kinetic_energy": "Sr 50%, Zn 34%"}, {"frequency_cm-1": 162, "symmetry": "Ag", "relative_intensity": null, "raman_active": true, "kinetic_energy": "Sr 75%, O 25%"}, {"frequency_cm-1": 164, "symmetry": "Bg", "relative_intensity": null, "raman_active": true, "kinetic_energy": "Sr 74%, O 26%"}, {"frequency_cm-1": 169, "symmetry": "Au (∥ b)", "relative_intensity": 57, "raman_active": false, "kinetic_energy": "Zn 58%, O 36%"}, {"frequency_cm-1": 179, "symmetry": "Bu (⊥ b)", "relative_intensity": 52, "raman_active": false, "kinetic_energy": "Zn 60%, O 35%"}, {"frequency_cm-1": 186, "symmetry": "Bu (⊥ b)", "relative_intensity": 51, "raman_active": false, "kinetic_energy": "Zn 46%, O 38%"}, {"frequency_cm-1": 200, "symmetry": "Au (∥ b)", "relative_intensity": 0, "raman_active": false, "kinetic_energy": "O 51%, Zn 32%"}, {"frequency_cm-1": 202, "symmetry": "Bu (⊥ b)", "relative_intensity": 13, "raman_active": false, "kinetic_energy": "Zn 38%, O 33%, Rh 16%"}, {"frequency_cm-1": 203, "symmetry": "Ag", "relative_intensity": null, "raman_active": true, "kinetic_energy": "O 94%"}, {"frequency_cm-1": 210, "symmetry": "Au (∥ b)", "relative_intensity": 0, "raman_active": false, "kinetic_energy": "O 38%, Zn 32%, Rh 30%"}, {"frequency_cm-1": 219, "symmetry": "Ag", "relative_intensity": null, "raman_active": true, "kinetic_energy": "O 94%"}, {"frequency_cm-1": 234, "symmetry": "Au (∥ b)", "relative_intensity": 0, "raman_active": false, "kinetic_energy": "O 78%"}, {"frequency_cm-1": 250, "symmetry": "Bu (⊥ b)", "relative_intensity": 2, "raman_active": false, "kinetic_energy": "O 94%"}, {"frequency_cm-1": 253, "symmetry": "Au (∥ b)", "relative_intensity": 0, "raman_active": false, "kinetic_energy": "O 73%"}, {"frequency_cm-1": 258, "symmetry": "Bg", "relative_intensity": null, "raman_active": true, "kinetic_energy": "O 90%"}, {"frequency_cm-1": 270, "symmetry": "Bu (⊥ b)", "relative_intensity": 0, "raman_active": false, "kinetic_energy": "O 91%"}, {"frequency_cm-1": 297, "symmetry": "Au (∥ b)", "relative_intensity": 0, "raman_active": false, "kinetic_energy": "O 82%"}, {"frequency_cm-1": 308, "symmetry": "Bu (⊥ b)", "relative_intensity": 1, "raman_active": false, "kinetic_energy": "O 83%"}, {"frequency_cm-1": 325, "symmetry": "Au (∥ b)", "relative_intensity": 50, "raman_active": false, "kinetic_energy": "Rh 49%, O 44%"}, {"frequency_cm-1": 332, "symmetry": "Bu (⊥ b)", "relative_intensity": 51, "raman_active": false, "kinetic_energy": "O 50%, Rh 43%"}, {"frequency_cm-1": 334, "symmetry": "Ag", "relative_intensity": null, "raman_active": true, "kinetic_energy": "O 100%"}, {"frequency_cm-1": 346, "symmetry": "Bu (⊥ b)", "relative_intensity": 65, "raman_active": false, "kinetic_energy": "O 54%, Rh 40%"}, {"frequency_cm-1": 359, "symmetry": "Bg", "relative_intensity": null, "raman_active": true, "kinetic_energy": "O 99%"}, {"frequency_cm-1": 362, "symmetry": "Bu (⊥ b)", "relative_intensity": 4, "raman_active": false, "kinetic_energy": "O 69%, Rh 25%"}, {"frequency_cm-1": 379, "symmetry": "Au (∥ b)", "relative_intensity": 0, "raman_active": false, "kinetic_energy": "O 74%, Rh 21%"}, {"frequency_cm-1": 384, "symmetry": "Bg", "relative_intensity": null, "raman_active": true, "kinetic_energy": "O 100%"}, {"frequency_cm-1": 397, "symmetry": "Ag", "relative_intensity": null, "raman_active": true, "kinetic_energy": "O 100%"}, {"frequency_cm-1": 403, "symmetry": "Ag", "relative_intensity": null, "raman_active": true, "kinetic_energy": "O 100%"}, {"frequency_cm-1": 409, "symmetry": "Au (∥ b)", "relative_intensity": 2, "raman_active": false, "kinetic_energy": "O 87%"}, {"frequency_cm-1": 429, "symmetry": "Bg", "relative_intensity": null, "raman_active": true, "kinetic_energy": "O 100%"}, {"frequency_cm-1": 437, "symmetry": "Ag", "relative_intensity": null, "raman_active": true, "kinetic_energy": "O 100%", "motion": "stretches Zn–O and Rh–O"}, {"frequency_cm-1": 441, "symmetry": "Bg", "relative_intensity": null, "raman_active": true, "kinetic_energy": "O 100%", "motion": "stretches Rh–O and Zn–O"}, {"frequency_cm-1": 455, "symmetry": "Ag", "relative_intensity": null, "raman_active": true, "kinetic_energy": "O 100%", "motion": "stretches Rh–O and Zn–O"}, {"frequency_cm-1": 573, "symmetry": "Au (∥ b)", "relative_intensity": 100, "raman_active": false, "kinetic_energy": "O 91%", "motion": "stretches Rh–O and Zn–O"}, {"frequency_cm-1": 573, "symmetry": "Bu (⊥ b)", "relative_intensity": 6, "raman_active": false, "kinetic_energy": "O 88%", "motion": "stretches Rh–O and Zn–O"}, {"frequency_cm-1": 584, "symmetry": "Bu (⊥ b)", "relative_intensity": 91, "raman_active": false, "kinetic_energy": "O 91%", "motion": "stretches Rh–O and Zn–O"}, {"frequency_cm-1": 587, "symmetry": "Au (∥ b)", "relative_intensity": 0, "raman_active": false, "kinetic_energy": "O 89%", "motion": "stretches Rh–O and Zn–O"}, {"frequency_cm-1": 588, "symmetry": "Bu (⊥ b)", "relative_intensity": 87, "raman_active": false, "kinetic_energy": "O 92%", "motion": "stretches Rh–O and Zn–O"}, {"frequency_cm-1": 603, "symmetry": "Au (∥ b)", "relative_intensity": 0, "raman_active": false, "kinetic_energy": "O 84%, Rh 16%", "motion": "stretches Rh–O"}, {"frequency_cm-1": 619, "symmetry": "Bg", "relative_intensity": null, "raman_active": true, "kinetic_energy": "O 99%", "motion": "stretches Rh–O and Zn–O"}, {"frequency_cm-1": 660, "symmetry": "Bg", "relative_intensity": null, "raman_active": true, "kinetic_energy": "O 100%", "motion": "stretches Rh–O and Zn–O"}, {"frequency_cm-1": 696, "symmetry": "Ag", "relative_intensity": null, "raman_active": true, "kinetic_energy": "O 100%", "motion": "stretches Rh–O and Zn–O"}]}, "structure": {"cell": {"a": 5.596, "b": 5.562, "c": 9.65, "beta": 125.36}, "sites": [["Sr", "4e", 0.2528, 0.0212, 0.7498], ["Zn", "2a", 0, 0, 0], ["Rh", "2d", 0.5, 0, 0.5], ["O", "4e", 0.2047, 0.0048, 0.2582], ["O", "4e", 0.2622, 0.7168, 0.0281], ["O", "4e", 0.3124, 0.2314, 0.0275]], "relaxed_in": "r²SCAN", "starting_structure": "a calculated one from the Alexandria database"}, "ground_state": {"method": "r²SCAN", "program": "dft", "energy_above_hull_meV_per_atom": 0, "magnetic_order": "antiferromagnetic"}, "notes_on_the_results": {"notes": ["The second strongest line, at 584 cm⁻¹, is 91% as strong as the strongest, so a small error could make them change places.", "The Born charges, as means over directions and each element's atoms, are 2.53 for Sr, 3.99 for Zn, 7.92 for Rh and −2.83 for O. A line's dipole needn't follow from the mean Born charges, since their principal values run from −4.61 to −1.93 for O.", "The remaining notes are on the crystal's structure and ground state.", "Without a U, the gap in r²SCAN of a compound with moments on an open d shell can be several times too narrow.", "The ground state leaves out spin–orbit coupling, which is strong on Rh, and can change or remove the moments, and with them the order and any gap."]}, "run_times": {"this_property": ["r²SCAN finite-difference Γ-point phonons with their ground state (40 atoms, 96 k-points, spin-polarised): 99 min on 16 vCPUs (Intel Xeon).", "r²SCAN single point with Berry-phase polarisation, 61 runs (40 atoms, 5×5×5 k-mesh, spin-polarised): 51 s to 6.3 min each on 16 vCPUs, summing to 3.7 h.", "HSE06 single point (40 atoms, 16 k-points, spin-polarised): 2.9 min on 16 vCPUs (Intel Xeon).", "HSE06 DFPT permittivity and Born charges with their ground state (40 atoms, 16 k-points, further k-points of its own for the field's response, spin-polarised): 5.7 h on 32 vCPUs (Intel Xeon).", "Together these used 268 vCPU-hours."]}}